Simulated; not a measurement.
{"formula": "Y5ZnGa2", "space_group": "I4/mcm", "property": "plasma frequency and Fermi velocity", "method": {"name": "r²SCAN", "program": "The DFT code and BoltzTraP2 26.3.1", "known_error": "In our tests on 28 metals, its plasma frequencies missed the measured ones by 13% in the median and were mostly too high, most of all in the magnets Fe and FeSn, at 1.7 and 2.6 times the measured."}, "notes": ["BoltzTraP2 interpolated the bands from 330 irreducible k-points. The sums over the Fermi surface are at 300 K, without spin–orbit coupling. The plasma frequency is Drude's, unscreened. All electrons are taken to have one mean free path λ, which isn't calculated. Correlations that make electrons heavier are left out."], "structure": {"cell": {"a": 7.554, "c": 14.624}, "sites": [["Y", "4c", 0, 0, 0], ["Y", "16l", 0.1721, 0.6721, 0.1459], ["Zn", "4a", 0, 0, 0.25], ["Ga", "8h", 0.3797, 0.8797, 0]], "relaxed_in": "r²SCAN", "starting_structure": "a calculated one from the Alexandria database"}, "values": {"plasma_frequency_eV": 1.81, "rms_fermi_velocity_1e5_m_per_s": 2.11, "resistivity_times_mean_free_path_1e-16_ohm_m2": 34.7, "lowest_plasma_frequency_eV": 1.25, "highest_plasma_frequency_eV": 2.03, "resistivity_times_mean_free_path_along_best_axis_1e-16_ohm_m2": 28.5, "resistivity_times_mean_free_path_along_worst_axis_1e-16_ohm_m2": 61.6}, "ground_state": {"method": "r²SCAN", "program": "dft", "energy_above_hull_meV_per_atom": 34, "magnetic_order": "none"}, "notes_on_the_results": {"notes": ["The plasma frequency is 2.03 eV in the ab plane and 1.25 along c, with a root mean square of 1.81. On their own k-mesh, these sums have 0.73 states per eV and atom at the Fermi level.", "The resistivity times λ is 28.5 × 10⁻¹⁶ Ω m² in the ab plane and 61.6 along c, with a harmonic mean of 34.7."]}, "run_times": {"this_property": ["r²SCAN single point with band energies, 7 runs (16 atoms, 147 k-points): from 11 s (bands at 27 k-points) to 58 s (bands at 320 k-points) on 16 vCPUs (AMD EPYC), summing to 4.0 min.", "BoltzTraP2, band interpolation and Boltzmann transport, 4 runs (16 atoms): from 4 s (12 bands, 27 irreducible k-points) to 4 s (14 bands, 330 irreducible k-points) on 4 vCPUs (AMD EPYC), summing to 16 s.", "Together these used 65 vCPU-minutes."]}}